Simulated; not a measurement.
{"property": "hyperfine couplings of a paramagnetic defect, as ESR and ENDOR would see them", "host": "α-quartz SiO₂", "formula": "SiO2", "defect": "Zn on a site of Si", "symbol": "Zn_Si", "charge": -1, "spin_S": "1/2", "method": "Every coupling is calculated by DFT, and not measured, in the plane-wave PAW program VASP 6.6.1 (a patched build), with the tensors as in Szász, Hornos, Marsman and Gali (Phys. Rev. B 88, 075202). Each is under its method's name: the screened hybrid HSE06; DD-PBE0, an unscreened hybrid with a share of 1/ε∞ = 0.417 of exact exchange (with ε∞ from r²SCAN in our DFT code); the meta-GGA r²SCAN; or the GGA PBEsol. With less exact exchange a trapped carrier tends to spread further. The cell has 144 sites, on r²SCAN's lattice from our DFT code, with the Γ point alone, a cutoff of 400 eV and the PAW files O, Si_GW and Zn_GW. The starting structure and the spin came from an earlier search over sites, shapes and spins, in r²SCAN and HSE06 in our DFT code. HSE06 relaxed it at that spin, aiming at forces under 0.05 eV/Å. Each method was then made self-consistent at that one structure and spin, from HSE06's orbitals. The contact term includes VASP's perturbative term for the core's polarisation at O, which VASP finds with a GGA's potential in every method. It leaves out the frozen core's polarisation at Si and Zn. The calculation is scalar-relativistic, with no spin–orbit coupling, and so has no g shift and no orbital term. It has no vibrations either. Nuclear spins, moments and abundances are from EasySpin's table, after Stone (IAEA INDC(NDS)-0658 and 0650). For Zn the quadrupole moment is from Stone's later table (INDC(NDS)-0833).", "lab_check": "For nuclei other than transition-metal guests' own, the method passed its check against 73 measured couplings of 45 centres: HSE06's median error in a coupling's size was 7%, with 65 within 30%. DD-PBE0's was 7%, r²SCAN's 10% and PBEsol's 19%. HSE06's median error in 16 measured quadrupole couplings' sizes was 8%, and 58 of 71 centres had the point group of their source's model. Signs weren't checked, and many of the measured values were read from abstracts or from others' tables. Another 8 measured centres have no finished calculation.", "known_error": "In tests in HSE06 on a few centres, the largest coupling of the atom with the most spin changed by up to 7% in a cell twice as large (5 centres, in SiC, AlN, Si₃N₄ and HfO₂), by up to 3% with a higher cutoff and finer grids (9 centres), and by under 1% when relaxed further (10). In the first two of those tests, weaker couplings changed by up to 11% and 6%. All of those were at the Γ point. For five more centres in smaller cells of InGaZnO₄, In₂O₃ and ZnO, three of them at a mean-value point, the higher cutoff and finer grids changed none by over 4%. In narrower gaps the spin reaches further, and the errors are larger: for Se⁺ in Si, in PBEsol, 512 sites on a mesh changed the nearest Si's coupling by about 20%, and a weaker one by over a factor of two. Each PAW file was tested on a few small radicals or free ions, against all-electron X2C in PySCF in the same functional, with the coupling's operator by our own code. Each isotope below has VASP's error in a for the worst test with s-like spin, and for the worst with pure p or d spin, whose a comes from polarisation alone, where there was such a test. Those errors are percentages of the all-electron HSE06 value, and a positive one lies on the side away from zero. With p or d spin, much of r²SCAN's and PBEsol's difference from HSE06 in a is this error in the core's treatment, so b and the atoms' spins compare the functionals more fairly. The field gradients weren't tested in that way. Quadrupole couplings of B, Zn, Ga, Ge and In may be somewhat off. Searching 47 defects again, with three times the random moves, found a state that was over 0.1 eV lower at 5 of their 154 stable charges (3%), all in oxides.", "definitions": "Couplings are for H = S·A·I, with the state's whole spin S, and include the sign of the isotope's magnetic moment. The isotropic part a is the contact term. The axial part b is half of the dipolar principal value of largest size, so an axial tensor has a + 2b along its axis and a − b across it. At g = 2, 28.0 MHz splits a line by 1 mT. Vzz is the electric field gradient's principal value of largest size, and η is |Vxx − Vyy|/|Vzz|. In the methods other than HSE06, b and Vzz are from the principal values whose axes lie nearest to HSE06's. An atom's spin is the net spin, in electrons, of all the space that is nearer to it than to any other atom, so a vacancy's is shared among its neighbours. The parts by angular momentum are those within its PAW sphere, which misses much of a diffuse orbital and can take in some of a neighbour's. Places are in Å from the defect's middle. They and the axes are in the Cartesian frame of the primitive cell below. A small v is a vacancy.", "notes": ["The a of Zn is rough here, as it leaves out the core's polarisation. VASP's term for that is 16% of it in HSE06, 12% of it in DD-PBE0, 23% of it in r²SCAN and 36% of it in PBEsol."], "structure_in_HSE06": {"in_words": "One Zn lies on a 4-fold site of Si, with 4 O at 1.84 to 1.86 Å.", "atoms_as_element_x_y_z_spin": ["Zn 0.00 0.00 0.00 0.15", "O -0.82 1.56 -0.53 0.20", "O 1.77 0.11 0.51 0.20", "O -0.02 -1.15 -1.46 0.20", "O -0.96 -0.61 1.47 0.20"]}, "spin_on_all_atoms_by_element": {"HSE06": {"O": 0.84, "Si": 0.0, "Zn": 0.15}, "DD-PBE0": {"O": 0.85, "Si": 0.0, "Zn": 0.15}, "r²SCAN": {"O": 0.83, "Si": 0.0, "Zn": 0.17}, "PBEsol": {"O": 0.83, "Si": 0.01, "Zn": 0.16}}, "isotopes": {"⁶⁷Zn": {"I": "5/2", "γ/2π_MHz/T": 2.669, "Q_barn": 0.122, "natural_abundance_percent": 4.1, "tests_on_radicals": {"with s-like spin": {"all_electron_a_in_HSE06_MHz": 577, "VASP's_error_percent": {"HSE06": -2, "r²SCAN": -1, "PBEsol": 0}}, "VASP's_error_in_b_in_HSE06_percent": 3}}, "¹⁷O": {"I": "5/2", "γ/2π_MHz/T": -5.774, "Q_barn": -0.0256, "natural_abundance_percent": 0.038, "tests_on_radicals": {"with s-like spin": {"all_electron_a_in_HSE06_MHz": -275, "VASP's_error_percent": {"HSE06": 3, "r²SCAN": 15, "PBEsol": 6}}, "with pure p spin": {"all_electron_a_in_HSE06_MHz": -58.8, "VASP's_error_percent": {"HSE06": 5, "r²SCAN": 69, "PBEsol": 19}}, "VASP's_error_in_b_in_HSE06_percent": 2}}, "²⁹Si": {"I": "1/2", "γ/2π_MHz/T": -8.465, "natural_abundance_percent": 4.6832, "tests_on_radicals": {"with s-like spin": {"all_electron_a_in_HSE06_MHz": -416, "VASP's_error_percent": {"HSE06": 1, "r²SCAN": -5, "PBEsol": 2}}, "with pure p spin": {"all_electron_a_in_HSE06_MHz": -145, "VASP's_error_percent": {"HSE06": 3, "r²SCAN": -15, "PBEsol": 8}}, "VASP's_error_in_b_in_HSE06_percent": -1}}}, "about_the_shells": "No symmetry was imposed on the runs. The approximate point group has those of the crystal's operations that keep the nearby atoms within 0.07 Å (0.2 Å in a flexible network, if its bonds match), and the main spins and their couplings within 15%, in HSE06 or on a mesh if one was run. Spins and tensors are averaged over it, since the supercell and its k-point often have less symmetry than the defect. Where they split like nuclei by more than that, the group found is too low. A shell is the nuclei of one element that lie about as far from the defect's middle and whose principal values match within about 5% of the largest, by symmetry or by chance. Its values are their mean, and its place, neighbours and axis are those of one of them. Only the defect's own atoms, those with the most spin and the most strongly coupled are given, and none that lies nearly as close to the defect's image in the next cell. The values are for one frozen structure, whose spin can be gathered on fewer atoms than ESR finds. A real centre that hops or tunnels between like distortions shows their average, and one on another of the host's sites may differ.", "approximate_point_group": "C2", "shells": [{"nucleus": "⁶⁷Zn", "count": 1, "role": "the defect's own", "place_Å": "0.00 0.00 0.00", "from_the_nearest_atom_with_the_most_spin_Å": 1.84, "neighbours": "4 O at 1.84 to 1.86 Å", "spin_on_each_atom": {"HSE06": 0.152, "DD-PBE0": 0.15, "r²SCAN": 0.165, "PBEsol": 0.158}, "spin_in_its_sphere_in_HSE06": {"s": -0.015, "p": -0.003, "d": 0.178}, "isotropic_a_MHz": {"HSE06": -64.4, "DD-PBE0": -86.7, "r²SCAN": -47.5, "PBEsol": -29.0}, "axial_b_MHz": {"HSE06": -17.7, "DD-PBE0": -18.6, "r²SCAN": -18.1, "PBEsol": -16.8}, "principal_values_in_HSE06_MHz": [-99.9, -49.6, -43.8], "axis_of_b_in_HSE06": "0.50 0.87 0.00", "quadrupole_coupling_eQVzz/h_MHz": {"HSE06": -18.4, "DD-PBE0": -19.7, "r²SCAN": -19.2, "PBEsol": -16.9}, "η_in_HSE06": 0.19}, {"nucleus": "¹⁷O", "count": 4, "role": "the one with the most spin in HSE06", "place_Å": "-0.02 -1.15 -1.46", "neighbours": "1 Si at 1.59 Å and 1 Zn at 1.86 Å", "spin_on_each_atom": {"HSE06": 0.197, "DD-PBE0": 0.204, "r²SCAN": 0.188, "PBEsol": 0.183}, "spin_in_its_sphere_in_HSE06": {"s": 0.003, "p": 0.167}, "isotropic_a_MHz": {"HSE06": -14.0, "DD-PBE0": -20.1, "r²SCAN": -21.8, "PBEsol": -7.38}, "core's_part_of_a_in_HSE06_MHz": 26.9, "axial_b_MHz": {"HSE06": -32.0, "DD-PBE0": -34.1, "r²SCAN": -29.9, "PBEsol": -27.8}, "principal_values_in_HSE06_MHz": [-78.1, 18.3, 17.8], "axis_of_b_in_HSE06": "0.63 0.68 0.37", "quadrupole_coupling_eQVzz/h_MHz": {"HSE06": 4.53, "DD-PBE0": 4.7, "r²SCAN": 4.21, "PBEsol": 4.15}, "η_in_HSE06": 0.98}, {"nucleus": "²⁹Si", "count": 2, "place_Å": "-1.61 2.02 -1.82", "from_the_nearest_atom_with_the_most_spin_Å": 1.58, "neighbours": "4 O at 1.58 to 1.63 Å", "spin_on_each_atom": {"HSE06": 0.0, "DD-PBE0": -0.001, "r²SCAN": 0.0, "PBEsol": 0.002}, "spin_in_its_sphere_in_HSE06": {"s": -0.001, "p": -0.002, "d": 0.002}, "isotropic_a_MHz": {"HSE06": 11.0, "DD-PBE0": 12.6, "r²SCAN": 10.9, "PBEsol": 8.97}, "axial_b_MHz": {"HSE06": -0.7, "DD-PBE0": -0.71, "r²SCAN": -0.65, "PBEsol": -0.64}, "principal_values_in_HSE06_MHz": [11.8, 11.6, 9.57], "axis_of_b_in_HSE06": "0.64 0.11 0.76"}, {"nucleus": "¹⁷O", "count": 2, "place_Å": "-3.10 -1.67 2.49", "from_the_nearest_atom_with_the_most_spin_Å": 2.59, "neighbours": "2 Si at 1.60 to 1.62 Å", "spin_on_each_atom": {"HSE06": 0.01, "DD-PBE0": 0.008, "r²SCAN": 0.013, "PBEsol": 0.015}, "spin_in_its_sphere_in_HSE06": {"s": 0.001, "p": 0.009}, "isotropic_a_MHz": {"HSE06": -5.44, "DD-PBE0": -5.04, "r²SCAN": -6.87, "PBEsol": -6.22}, "core's_part_of_a_in_HSE06_MHz": 1.41, "axial_b_MHz": {"HSE06": -1.89, "DD-PBE0": -1.64, "r²SCAN": -2.29, "PBEsol": -2.44}, "principal_values_in_HSE06_MHz": [-9.22, -3.59, -3.51], "axis_of_b_in_HSE06": "0.98 -0.02 -0.19", "quadrupole_coupling_eQVzz/h_MHz": {"HSE06": -5.27, "DD-PBE0": -5.37, "r²SCAN": -5.0, "PBEsol": -4.97}, "η_in_HSE06": 0.21}, {"nucleus": "²⁹Si", "count": 2, "place_Å": "0.98 -2.31 -1.86", "from_the_nearest_atom_with_the_most_spin_Å": 1.59, "neighbours": "4 O at 1.59 to 1.63 Å", "spin_on_each_atom": {"HSE06": 0.001, "DD-PBE0": -0.001, "r²SCAN": 0.001, "PBEsol": 0.003}, "spin_in_its_sphere_in_HSE06": {"s": -0.001, "p": -0.001, "d": 0.002}, "isotropic_a_MHz": {"HSE06": 8.13, "DD-PBE0": 9.69, "r²SCAN": 7.97, "PBEsol": 6.36}, "axial_b_MHz": {"HSE06": -0.73, "DD-PBE0": -0.77, "r²SCAN": -0.68, "PBEsol": -0.66}, "principal_values_in_HSE06_MHz": [9.11, 8.61, 6.66], "axis_of_b_in_HSE06": "0.92 -0.40 -0.03"}, {"nucleus": "¹⁷O", "count": 2, "place_Å": "-2.51 0.85 -2.49", "from_the_nearest_atom_with_the_most_spin_Å": 2.69, "neighbours": "2 Si at 1.61 to 1.62 Å", "spin_on_each_atom": {"HSE06": 0.006, "DD-PBE0": 0.004, "r²SCAN": 0.008, "PBEsol": 0.01}, "spin_in_its_sphere_in_HSE06": {"p": 0.005}, "isotropic_a_MHz": {"HSE06": -0.46, "DD-PBE0": -0.18, "r²SCAN": -1.23, "PBEsol": -0.91}, "core's_part_of_a_in_HSE06_MHz": 0.94, "axial_b_MHz": {"HSE06": -1.29, "DD-PBE0": -1.03, "r²SCAN": -1.66, "PBEsol": -1.87}, "principal_values_in_HSE06_MHz": [-3.05, 0.86, 0.81], "axis_of_b_in_HSE06": "0.57 -0.36 0.74", "quadrupole_coupling_eQVzz/h_MHz": {"HSE06": -5.39, "DD-PBE0": -5.49, "r²SCAN": -5.13, "PBEsol": -5.08}, "η_in_HSE06": 0.22}, {"nucleus": "¹⁷O", "count": 2, "place_Å": "-2.57 3.24 -1.33", "from_the_nearest_atom_with_the_most_spin_Å": 2.56, "neighbours": "2 Si at 1.61 to 1.63 Å", "spin_on_each_atom": {"HSE06": 0.007, "DD-PBE0": 0.006, "r²SCAN": 0.008, "PBEsol": 0.009}, "spin_in_its_sphere_in_HSE06": {"p": 0.006}, "isotropic_a_MHz": {"HSE06": 0.22, "DD-PBE0": 0.15, "r²SCAN": -0.27, "PBEsol": 0.22}, "core's_part_of_a_in_HSE06_MHz": 1.06, "axial_b_MHz": {"HSE06": -1.41, "DD-PBE0": -1.3, "r²SCAN": -1.59, "PBEsol": -1.56}, "principal_values_in_HSE06_MHz": [-2.6, 1.67, 1.6], "axis_of_b_in_HSE06": "0.88 -0.27 0.40", "quadrupole_coupling_eQVzz/h_MHz": {"HSE06": -5.01, "DD-PBE0": -5.1, "r²SCAN": -4.77, "PBEsol": -4.74}, "η_in_HSE06": 0.37}, {"nucleus": "²⁹Si", "count": 2, "place_Å": "-3.98 -2.34 3.64", "from_the_nearest_atom_with_the_most_spin_Å": 4.1, "neighbours": "4 O at 1.60 to 1.61 Å", "spin_on_each_atom": {"HSE06": 0.001, "DD-PBE0": 0.0, "r²SCAN": 0.001, "PBEsol": 0.001}, "isotropic_a_MHz": {"HSE06": -0.79, "DD-PBE0": -0.53, "r²SCAN": -1.07, "PBEsol": -1.35}, "axial_b_MHz": {"HSE06": -0.24, "DD-PBE0": -0.22, "r²SCAN": -0.27, "PBEsol": -0.28}, "principal_values_in_HSE06_MHz": [-1.28, -0.56, -0.54], "axis_of_b_in_HSE06": "-0.43 -0.50 0.75"}], "agreement_between_methods": {"about": "Each is against HSE06. The overlap is 1 − Σ|s − s′|/Σ(|s| + |s′|) over all atoms, and is 1 where their spins are the same. The counts and the mean are over the shells above that have a principal value of 5 MHz or more in HSE06, and the mean is of the changes' sizes, in the principal value whose axis lies nearest to that of HSE06's largest.", "DD-PBE0": {"overlap_of_the_atoms'_spins": 0.97, "shells_with_the_same_sign_of_a": "5 of 5", "same_strongest_shell": true, "mean_change_in_the_largest_principal_value_percent": 15}, "r²SCAN": {"overlap_of_the_atoms'_spins": 0.96, "shells_with_the_same_sign_of_a": "5 of 5", "same_strongest_shell": true, "mean_change_in_the_largest_principal_value_percent": 9}, "PBEsol": {"overlap_of_the_atoms'_spins": 0.94, "shells_with_the_same_sign_of_a": "5 of 5", "same_strongest_shell": false, "mean_change_in_the_largest_principal_value_percent": 22}}, "host_crystal": {"space_group": "P3_221", "primitive_cell_Å": ["4.9192 0.0000 0.0000", "-2.4596 4.2602 0.0000", "0.0000 0.0000 5.4160"], "supercell_matrix": [[-2, 1, 0], [-2, -3, 0], [2, 1, 2]], "nearest_image_Å": 13}, "run_times": ["a rough start in PBEsol or PBEsol+U, an HSE06 relaxation, and the couplings in HSE06 and then in the three other methods, in VASP (144 atoms): 5,276 s on 16 vCPUs (AMD EPYC)."]}